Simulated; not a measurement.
{"formula": "YNi4In", "space_group": "Cmmm", "property": "optical response and colour of a metal", "method": {"name": "r²SCAN", "program": "dft", "known_error": "In our tests on 21 metals, its reflectance near 633 nm missed the measured one by 4 percentage points in the median, but by 19 to 28 in copper, TiN and AuAl₂, and in an earlier test by 38 in VN."}, "notes": ["The spectrum is that of independent particles, without local fields or spin–orbit coupling. The free electrons' damping isn't calculated, but taken as 0.1 eV. The transitions between bands are smeared by 0.1 eV, and their lifetimes, which would smooth peaks and dips, are left out.", "A reflectance is a flat surface's at normal incidence, and the colour is that of its mirror reflection in daylight. They and ε are means over polarisations. The film is free-standing and has that mean ε, and the sunlight is AM1.5G. The sphere is far smaller than the wavelength, and a value for a range is a mean over photon energy.", "The lowest plasmon is taken as the first energy at which ε₁ rises through zero with an ε₂ under 2, or under 5 if that zero is sharp. The strongest peak of energy loss can lie far higher. Over 8 eV ε₁ often grazes zero, so the plasmon can be many eV wide, and another zero could have counted. Its energy hasn't been tested against measurement."], "structure": {"cell": {"a": 4.957, "b": 8.932, "c": 4.066}, "sites": [["Y", "2a", 0, 0, 0], ["Ni", "4f", 0.25, 0.25, 0.5], ["Ni", "4i", 0, 0.3105, 0], ["In", "2c", 0.5, 0, 0.5]], "relaxed_in": "r²SCAN", "starting_structure": "a guess, made by putting other elements into a known structure and scaling its cell"}, "values": {"unscreened_plasma_energy_of_free_electrons_eV": 4.09, "polarisation_of_plasmon_and_onset": "none, as they are those of the mean ε", "lowest_plasmon_eV": 13.18, "interband_onset_eV": null, "reflectance_percent": {"450 nm": 56, "550 nm": 61, "633 nm": 65, "650 nm": 65}, "permittivity_at_633_nm": {"ε1": -9.8, "ε2": 18}, "interband_ε2": {"0.5 eV": 89, "0.75 eV": 48, "1 eV": 38, "1.25 eV": 33, "1.5 eV": 25, "2 eV": 17, "3 eV": 8.5, "5 eV": 6.5}, "plasmonic_quality_−ε1/ε2_at_633_nm": 0.53, "colour_CIELAB": {"L*": 82, "a*": 1, "b*": 6, "C*": 6}, "sunlight_absorbed_by_an_opaque_piece_percent": 35, "daylight_through_a_10_nm_film_percent": 28, "width_of_hyperbolic_range_eV": 0.0, "absorption_of_a_small_sphere_in_water_um2_per_um3": {"400 to 700 nm": 22, "700 to 1350 nm": 4.5}, "mean_interband_ε2_from_800_to_2500_nm": 43}, "ground_state": {"method": "r²SCAN", "program": "dft", "energy_above_hull_meV_per_atom": 54, "magnetic_order": "none"}, "notes_on_the_results": {"notes": ["The mean ε₁ first rises through zero at 6.87 eV, but with an ε₂ of 3.5 that is too damped to count as a plasmon. With such a loss a zero counts only if its width is under a fifth of its energy, and this one's width is 2.91 eV. The lowest zero that is sharp, or has little loss, is the plasmon at 13.18 eV.", "The mean ε₂ of the transitions between bands is already over 1 at 0.3 eV, the lowest energy that is looked at, so no onset is given. A clear window, in which it stays under 1 just above the plasmon, is looked for only where the plasmon lies under 5 eV.", "The absorption of a small sphere of it in water has no strong, clear peak between 0.5 and 5 eV, but rises to 77 μm² per μm³ by 5 eV. The sphere's plasmon needs ε₁ near −3.5 and a small ε₂.", "From 6.01 eV to 7.77 eV, ε₁ is negative for one polarisation and positive for another, and that is the widest of several such stretches. But to count as hyperbolic it has to be larger in size than ε₂ in both, and no such range is 0.05 eV wide. Within that stretch it comes nearest at 6.82 eV, where ε is −0.45 + 3.6i along a, −1.2 + 3.2i along b and 1.3 + 3.5i along c.", "The remaining notes are on the crystal's structure and ground state.", "The crystal lies 54 meV per atom above another structure of this formula, one built by analogy with a form of HoNi₄In, in space group F-43m."]}, "run_times": {"this_property": ["r²SCAN single point with independent-particle optics (6 atoms, 720 k-points, 360-point k-mesh for the optics, 103 bands, k·p interpolation between the k-points): 90 s on 4 vCPUs (Intel Xeon)."]}}